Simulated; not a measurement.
{"material": "amorphous Hf₅₇La₄₃ oxynitride with 32% N", "family": "amorphous high-κ oxides", "design": {"base": "Hf", "second": "La", "second_percent": 43, "third": null, "third_percent": 0, "fourth": null, "fourth_percent": 0, "nitrogen": 32}, "nominal_atomic_percent": {"Hf": 22.45, "La": 16.94, "N": 19.4, "O": 41.22}, "method": "The learned potential PET-MAD-S 1.6 cooled 6 melts of about 99 atoms (starting temperature 4400 to 4500 K) at 98 to 99 K/ps, with its pressure corrected to DFT's, to 45% of their starting temperature, and then to 300 K in a few ps. r²SCAN+rVV10 then relaxed each glass's atoms and volume at 0 K. Springs kept the hot anions from pairing. So fast a quench leaves more disorder than a real glass has, and the composition may really crystallise or unmix. VASP then calculated the cells in r²SCAN+rVV10 at one k-point, without spin. A cell counts as relaxed if no force is over 0.15 eV/Å. A learned potential proposes how the ions follow a strain or a field, and directions in which it slides are pinned. That can leave one cell's modulus a fifth too high. The moduli are Voigt's averages, an upper bound. Neighbours are counted within 1.32 times the cation's usual distance to its three nearest anions, and their means are over the cations. The mean bond length averages each kind of bond's median. The formation energy is from the elements' crystals and molecules, whose runs had their own cutoff and k-meshes, with no correction. The electrons' responses are plain r²SCAN's. The spectrum is of independent electrons on a finer mesh, with the empty bands raised by HSE06's shift. Tauc's line is fitted where α is 30,000 to 200,000 per cm, and no gap is given where it ends well below the cells' lowest transitions. The index is at 633 nm, from ε∞ in a finite field, with that spectrum's dispersion.", "check_against_measurements": {"summary": "Against measurements on dense films and bulk glasses of oxides and oxynitrides, this method's mean error, and its root-mean-square error in a change, were: density 1% low and 5% (45 cases); Young's modulus 18% low and 21% (29 cases); index 1% high and 3% (34 cases); dielectric constant κ 3% low and 37% (76 cases); Tauc gap 13% low and 23% (31 cases, and 1 with no value). Over amorphous materials of all sorts, they were 1% high and 2% for 50 bond lengths, and 1% high and 13% for 53 coordination numbers. No formation energy or thermal conductivity was compared.", "properties": {"density": {"bar": "met", "least_change_taken_as_resolved": "12%"}, "Young's modulus": {"bar": "missed, with an error in a change of 21% (23% among films), against a bar of 11% and 64% for predicting no change", "least_change_taken_as_resolved": "26%"}, "refractive index": {"bar": "missed, with an error in a change of 4.1% among films, against a bar of 3.5% and 19% for predicting no change", "least_change_taken_as_resolved": "7%"}, "dielectric constant κ": {"bar": "missed, with an error in a change of 37% (45% among films), against a bar of 15% and 90% for predicting no change", "least_change_taken_as_resolved": "57%"}, "Tauc gap": {"bar": "missed, with an error in a change of 23%, against a bar of 9% and 39% for predicting no change", "least_change_taken_as_resolved": "26%"}, "mean bond length": {"bar": "missed, with an error in a change of 2.7% among films, against a bar of 2% and 22% for predicting no change", "least_change_taken_as_resolved": "4%"}, "mean coordination number": {"bar": "missed, with an error in a change of 13% (15% among films), against a bar of 10% and 69% for predicting no change", "least_change_taken_as_resolved": "17%"}}}, "known_limit": "In the comparison with measurements, five of nine films with much La or Zr had a calculated κ of 1.6 to 1.8 times the measured one, though two of LaLuO₃ had a third too little. So a rise in κ that comes from adding either may not be real.", "density_g_per_cm3": {"mean": 8.065, "standard_error": 0.069, "cells": 6}, "youngs_modulus_gpa": {"mean": 110.069, "standard_error": 5.725, "cells": 6}, "refractive_index": {"mean": 2.309, "standard_error": 0.011, "cells": 4}, "static_dielectric_constant": {"mean": 24.678, "standard_error": 1.284, "cells": 4}, "tauc_gap_ev": {"mean": 3.484, "standard_error": 0.035, "cells": 4}, "mean_coordination": {"mean": 6.043, "standard_error": 0.072, "cells": 6}, "mean_bond_length_angstrom": {"mean": 2.298, "standard_error": 0.005, "cells": 6}, "formation_energy_ev_per_atom": {"mean": -3.044, "standard_error": 0.006, "cells": 6}, "reuss_lower_bound_on_youngs_modulus_gpa": 100.621, "neighbours": {"Hf": {"N": {"number": 2.278, "median_distance_angstrom": 2.108}, "O": {"number": 3.263, "median_distance_angstrom": 2.1}}, "La": {"N": {"number": 1.733, "median_distance_angstrom": 2.571}, "O": {"number": 4.97, "median_distance_angstrom": 2.489}}, "N": {"Hf": {"number": 2.635, "median_distance_angstrom": 2.108}, "La": {"number": 1.522, "median_distance_angstrom": 2.571}}, "O": {"Hf": {"number": 1.771, "median_distance_angstrom": 2.1}, "La": {"number": 2.049, "median_distance_angstrom": 2.489}}}, "spectrum": {"note": "Near and below the gap it includes the defect states that so fast a quench leaves.", "photon_energy_ev": [2.5, 3.0, 3.5, 4.0, 4.5, 5.0, 5.5, 6.0, 6.5], "epsilon_2": [0.0, 0.0, 0.079, 0.487, 1.79, 2.907, 3.774, 4.345, 4.772]}, "notes_on_the_results": {"remarks": ["HSE06's highest filled and lowest empty levels at Γ, which may be a defect's, lie 3.44, 3.41, 3.43, 3.32 eV apart in the cells. It puts the six levels on each side of the gap 0.82 eV further apart, on average, than r²SCAN does.", "Tauc's line is fitted to the cells' mean r²SCAN spectrum of independent electrons, raised by that much, where α is 30,000 to 200,000 cm⁻¹. α first reaches 10,000 cm⁻¹ at 3.65 eV and 100,000 cm⁻¹ at 4.35 eV.", "The cells' own indices are 2.305, 2.281, 2.329, 2.322, and those cells' mean density is 8.135 g/cm³."]}, "run_times": ["melt and quench on the learned potential PET-MAD-S 1.6 (with VASP's single points, to correct its pressure), 6 runs (99 atoms): 6,648 to 7,820 s each on 4 vCPUs (AMD EPYC).", "r²SCAN+rVV10 relaxation in VASP, 6 runs (99 atoms): 645 to 7,101 s each on 16 vCPUs (AMD EPYC, Intel Xeon).", "r²SCAN response to a field in VASP, 4 runs (99 atoms): 2,112 to 5,025 s each on 16 vCPUs (AMD EPYC, Intel Xeon).", "r²SCAN+rVV10 force constants in VASP, 4 runs (99 atoms): 827 to 1,543 s each on 16 vCPUs (AMD EPYC, Intel Xeon).", "r²SCAN+rVV10 elastic constants in VASP, 6 runs (99 atoms): 2,267 to 5,854 s each on 16 vCPUs (AMD EPYC).", "HSE06 levels in VASP, 4 runs (99 atoms): 374 to 552 s each on 16 vCPUs (AMD EPYC, Intel Xeon).", "r²SCAN optical spectrum in VASP, 4 runs (99 atoms): 965 to 1,878 s each on 16 vCPUs (AMD EPYC, Intel Xeon)."]}